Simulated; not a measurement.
{"step": "CH3C* → CH2C* + H*", "face": "IrAl(110)", "about": "Part of a network of reactions for the thermal atomic layer deposition of IrAl on itself. The slab was cut from the crystal at rev-vdW-DF2's lattice (a = 3.006 Å), and is 6.5 Å thick, with its lowest 50% of atoms held and Al and Ir outermost. In rev-vdW-DF2 it had the lowest surface energy, by only 1 to 3%, of 8 endings of 5 low-index faces that aren't polar, each in its smallest cell, at chemical potentials midway between those of the film's equilibria with its two neighbouring solids. In rev-vdW-DF2's tests of this slab with Cl, CO and an adatom, a finer k-mesh than the energies' moved an energy of adsorption by up to 0.04 eV (2.2%), a wider cell (where the site was the same) by 0.02 eV (1.0%), and more held layers by 0.08 eV (4.1%), where the percentages are of those energies' mean size.", "method": "Plane-wave PAW DFT in our DFT code. rev-vdW-DF2 made the structures and vibrations, from starts that learned potentials proposed, and r²SCAN+rVV10, optB88-vdW and RPBE are single points on those structures. optB88-vdW is close kin to rev-vdW-DF2, so their agreement shows little, and RPBE has no dispersion, so it binds large fragments too weakly. A star marks what is adsorbed. Each fragment is alone in its cell on a clean face, where a film that grows is crowded and rough. Energies are electronic, with no zero-point energy unless they say so. The slab is Al32Ir32, with its lowest 32 atoms held, in a cell of 1.02 nm² by 22.5 Å, with a dipole correction. Its k-mesh is 2×2 shifted for structures and 3×3 for energies, which are extrapolated from a Gaussian smearing of 0.2 eV. Each energy had a search for lower electronic states. rev-vdW-DF2's also tested for a magnet, and the other methods have spin only where it found one. Wavenumbers are with the slab held still, so by the reduced mass the stretch of a bond to one of its atoms is too low, by up to about half where that atom is much the lighter. Reactants and products are each at their lowest found, and apart, from runs that aren't among those timed here. Atoms count as bonded within 1.22 times the sum of their covalent radii plus 0.1 Å, and hollows of different stacking aren't told apart.", "search": "The learned potential PET-MAD began 18 scans and 40 guesses with the bonds half made, and refined the lowest, which it also tried at 24 other places. Another learned potential climbed from 32 copies of the lowest tops. DFT tried 2 of the lowest paths, and a lower one may exist. Moves between sites and conformers are taken to be faster than the step. One calculator jumped between all these structures, which is the likely cause of any warning on its trajectory's energy.", "known_errors": ["Against 15 barriers of small molecules on Ru, Rh, Ir and NiAl, derived from measurements (three are those of functionals that match molecular beams, one of them RPBE), the mean absolute error was 0.41 eV (46% of the mean size) in rev-vdW-DF2, 0.50 (55%) in r²SCAN+rVV10, 0.35 (39%) in optB88-vdW and 0.16 (18%) in RPBE. On average rev-vdW-DF2 put the 7 from the gas 0.56 eV (77%) too low, the 5 splittings on the surface 0.29 eV (31%) too low and the 3 recombinations 0.28 eV (22%) too high. In rev-vdW-DF2, 29 differences between them of over 0.2 eV (0.87 on average) were 58% off, and 86% had the right sign. So rev-vdW-DF2 missed our pass mark (0.2 eV and 25%, with differences under 50% off and 85% right in sign). RPBE met it. Trends between faces are barely tested. No measured case had a halogen, a precursor or a large ligand, or was on Mo or a silicide.", "A random 162 steps were searched again on PET-MAD alone, about three times as hard and from another seed. In rev-vdW-DF2 its top was over 0.1 eV lower (about 14% of a typical barrier) in 24, and that much higher in 11. Only 10 of the lower ones were converged saddles that lead to the products, and those were at most 0.5 eV lower.", "As a test of the program alone, VASP made r²SCAN+rVV10 single points on the same structures for 1099 steps of smaller fragments without spin. Its barriers differed from our DFT code's by a mean 0.004 eV (0.6% of their mean size), and by at most 0.03."], "outcome": "The top is a saddle that was converged on DFT's forces, with a negative curvature along its mode. DFT relaxations from its two sides gave the structures before and after it. Those could stop at 0.05 eV/Å, so either may be a shelf and no true minimum.", "top_above_the_reactants_eV": {"rev-vdW-DF2": 0.82, "r²SCAN+rVV10": 0.81, "optB88-vdW": 0.83, "RPBE": 1.09, "range": "0.28 eV, 32% of their mean size (0.02 eV without RPBE)"}, "reaction_energy_eV": {"rev-vdW-DF2": 0.03, "r²SCAN+rVV10": 0.01, "optB88-vdW": 0.03, "RPBE": 0.19, "range": "0.18 eV, of values near zero (0.02 eV without RPBE)", "signs": "too near zero to tell"}, "rates": {"about": "By transition-state theory, at kT/h over the highest in free energy of the top and the two sides, with no tunnelling, diffusion or count of equivalent paths. Where two fragments meet, a constant is per site, and is to be multiplied by both coverages. The adsorbate's atoms vibrate harmonically on a rigid slab, with imaginary modes and those under 50 cm⁻¹ raised to that, which understates the entropy of what is loosely bound.", "°C": [200, 300, 400], "forward": {"rev-vdW-DF2_zero_point_change_to_the_top_eV": -0.11, "rev-vdW-DF2_prefactor_over_the_top_at_300_°C_per_s": "5.2e+11", "log10_rate_constant_per_s": {"rev-vdW-DF2": [4.2, 5.5, 6.4], "r²SCAN+rVV10": [4.3, 5.6, 6.5], "optB88-vdW": [4.0, 5.4, 6.3], "RPBE": [1.3, 3.1, 4.4], "range": [3.0, 2.5, 2.1], "range_without_RPBE": [0.3, 0.2, 0.2]}}, "backward": {"rev-vdW-DF2_zero_point_change_to_the_top_eV": 0.01, "rev-vdW-DF2_prefactor_over_the_top_at_300_°C_per_s": "1.7e+12", "log10_rate_constant_per_s": {"rev-vdW-DF2": [3.7, 5.2, 6.2], "r²SCAN+rVV10": [3.7, 5.1, 6.2], "optB88-vdW": [3.6, 5.1, 6.1], "RPBE": [2.6, 4.2, 5.4], "range": [1.1, 1.0, 0.8], "range_without_RPBE": [0.1, 0.1, 0.1]}}}, "in_rev-vdW-DF2": {"apart": {"CH3C*": "C to 2 Ir", "CH2C*": "C to 1 Al and 2 Ir; C to 1 Al", "H*": "H to 1 Ir"}, "along_the_path": {"before": {"eV_against_the_top_on_the_structures_mesh": -0.76, "parting_C2–H4_Å": 1.1, "bonded": "C to 2 Ir"}, "top": {"eV_against_the_top_on_the_structures_mesh": 0.0, "parting_C2–H4_Å": 1.53, "bonded": "C to 1 Al and 2 Ir; C to 1 Ir; H to 1 Ir"}, "after": {"eV_against_the_top_on_the_structures_mesh": -0.18, "parting_C2–H4_Å": 2.21, "bonded": "C to 1 Al and 2 Ir; C to 1 Ir; H to 1 Al and 1 Ir"}}, "at_the_top": {"bonds_to_the_slab_Å": {"C1–Al(s)": [1.93], "C1–Ir(s)": [2.05, 2.21], "C2–Ir(s)": [2.39], "H4–Ir(s)": [1.69]}, "own_bonds_Å": {"C1–C2": 1.43, "C2–H3": 1.1, "C2–H5": 1.1}, "bader_charge_e": -0.84, "bader_charges_e": {"C1": -0.86, "C2": -0.06, "H3": 0.06, "H4": -0.03, "H5": 0.06}, "work_function_eV": {"clean": 5.22, "with_it": 4.71}, "d_band_centre_of_the_bonded_atoms_when_clean_eV": -1.69, "largest_move_of_a_slab_atom_Å": 0.3, "wavenumbers_cm-1": "658i 203 245 397 431 447 553 879 1035 1069 1240 1425 1807 2955 3040", "structure_Å": "C1 0.00 0.00 1.10; C2 0.02 -0.98 2.14; H3 -0.89 -1.15 2.72; H4 0.18 -2.35 1.49; H5 0.95 -1.15 2.70; Al(s) -1.41 0.81 0.06; Ir(s) 1.52 0.53 -0.15; Ir(s) -0.20 -1.86 -0.08"}}, "run_times": ["a search for a fragment's poses with the learned potential PET-MAD (69 atoms): 75 s on 16 vCPUs (AMD EPYC).", "a search for a step's saddles with the learned potential PET-MAD (69 atoms): 884 s on 16 vCPUs (Intel Xeon).", "rev-vdW-DF2 search for a saddle and its ends in our DFT code, with the learned potential PET-MAD choosing the steps (69 atoms): 364 s on 16 vCPUs (AMD EPYC).", "rev-vdW-DF2 relaxation of a slab in our DFT code (64 atoms): 18 s on 16 vCPUs (AMD EPYC).", "rev-vdW-DF2 single point on a slab in our DFT code, with a search for lower electronic states, 3 runs (64 to 69 atoms): 18 to 173 s each on 16 vCPUs (AMD EPYC).", "r²SCAN+rVV10 single point on a slab in our DFT code, with a search for lower electronic states, 2 runs (64 to 69 atoms): 67 to 89 s each on 16 vCPUs (AMD EPYC).", "optB88-vdW single point on a slab in our DFT code, with a search for lower electronic states, 2 runs (64 to 69 atoms): 24 to 82 s each on 16 vCPUs (AMD EPYC, Intel Xeon).", "RPBE single point on a slab in our DFT code, with a search for lower electronic states, 2 runs (64 to 69 atoms): 18 to 37 s each on 16 vCPUs (AMD EPYC, Intel Xeon).", "searches for saddles and their ends with a learned potential, and not DFT (69 atoms): 12 s on one shared H100.", "rev-vdW-DF2 force constants of an adsorbate by finite differences in our DFT code (69 atoms): 406 s on 16 vCPUs (AMD EPYC)."]}